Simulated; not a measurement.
{"material": "amorphous Sn₀.₈Hf₀.₂O₁.₂₂N₀.₅₂ on GaN", "family": "amorphous insulators on GaN and silicon carbide", "design": {"channel": "GaN", "host": "Sn", "guest": "Hf", "share": 0.2, "nitrogen": 0.3}, "what": "one periodic stack of amorphous Sn₀.₈Hf₀.₂O₁.₂₂N₀.₅₂ and GaN(0001), with two interfaces", "formula": "Ga120Hf9Sn36H18N146O60", "method": "Quenched from the melt with the learned potential PET-MAD, and partly relaxed in r²SCAN with the channel's inner planes held. The barriers use this stack's line-up, HSE06 edges for the channel, and dielectric-dependent PBE0 edges for the vibrating glass. The channel is two mirrored halves, whose backs are capped with hydrogen and face each other across a gap.", "check_against_measurements": {"summary": "Barriers for holes were compared with 18 photoemission values from three groups, mostly of simple oxides on GaN. A change of insulator within one group's values was 0.63 eV off, against 1.03 eV for predicting no change, but among the metal oxides alone it was hardly better than predicting no change. Barriers for electrons failed the same check (1.6 eV off, no better than no change), and oxynitrides, the interface's own dipole and the other properties are unchecked.", "properties": {"barrier for holes": {"bar": "missed, with an error in a change of 0.63 eV, where 0.5 was allowed and predicting no change gives 1.03", "least_change_taken_as_resolved": "0.65 eV"}}, "failed": {"barrier for electrons": "an error in a change of 1.63 eV, against a bar of 0.50 and 1.60 for predicting no change"}}, "caveats": ["By our own rule, a cell is partly crystallised if its cations' strongest Bragg peak is over half a perfect crystal's. Glassy ones have 0.15 to 0.4 of it, and some lie between.", "The hybrid's gaps of these glasses can miss those of real films by about 2 eV either way. Silica's is 9.9 eV against a measured 8.9 (Afanas'ev and Stesmans, 2000), and MgO's barriers on GaN are 2.3 eV for holes and 0.1 for electrons, against a measured 1.2 and 2.8 (Supardan and colleagues, 2019)."], "caution": "Some of these results are doubtful; see the notes after them.", "quench_ps": 13.8, "partly_crystallised": false, "strongest_bragg_peak_of_the_cations": 0.256, "barriers_ev": {"electrons": -0.336, "holes": -0.378}, "r2scan_gap_at_one_k_point_ev": 1.49, "largest_force_left_ev_angstrom": 0.117, "structure_from_learned_potential": {"lattice_angstrom": [[9.567, 5.524, 0.0], [-9.567, 5.524, 0.0], [0.0, 0.0, 47.558]], "sites_fractional": [["Ga", 0.0039, 0.4998, 0.5909], ["Ga", 0.1699, 0.8368, 0.5898], ["Ga", 0.0055, 0.0038, 0.5903], ["Ga", 0.1692, 0.3309, 0.5904], ["Ga", 0.3346, 0.663, 0.5918], ["Ga", 0.336, 0.1668, 0.5885], ["Ga", 0.4997, 0.4979, 0.589], ["Ga", 0.668, 0.8343, 0.5882], ["Ga", 0.4995, 0.9964, 0.5917], ["Ga", 0.6695, 0.3315, 0.5907], ["Ga", 0.8337, 0.6677, 0.5899], ["Ga", 0.8373, 0.1673, 0.5899], ["N", 0.1707, 0.6689, 0.5778], ["N", 0.3356, 0.998, 0.576], ["N", 0.1689, 0.1673, 0.5754], ["N", 0.3329, 0.4987, 0.5765], ["N", 0.4986, 0.8294, 0.5765], ["N", 0.5053, 0.334, 0.5759], ["N", 0.6678, 0.6658, 0.5765], ["N", 0.8372, 0.0009, 0.5766], ["N", 0.6679, 0.1634, 0.5772], ["N", 0.8358, 0.5015, 0.577], ["N", 0.0009, 0.8342, 0.5768], ["N", 0.0039, 0.3344, 0.5764], ["Ga", 0.1675, 0.667, 0.5361], ["Ga", 0.334, 0.9996, 0.5354], ["Ga", 0.1669, 0.1671, 0.5351], ["Ga", 0.3329, 0.4999, 0.5356], ["Ga", 0.4989, 0.8326, 0.5357], ["Ga", 0.501, 0.3333, 0.5353], ["Ga", 0.6669, 0.6663, 0.5353], ["Ga", 0.8345, 0.0007, 0.5354], ["Ga", 0.6664, 0.1659, 0.536], ["Ga", 0.8335, 0.5, 0.5359], ["Ga", 0.0003, 0.8338, 0.5356], ["Ga", 0.0008, 0.3337, 0.5356], ["N", 0.0, 0.5, 0.5219], ["N", 0.1667, 0.8333, 0.5219], ["N", 0.0, 0.0, 0.5219], ["N", 0.1667, 0.3333, 0.5219], ["N", 0.3333, 0.6667, 0.5219], ["N", 0.3333, 0.1667, 0.5219], ["N", 0.5, 0.5, 0.5219], ["N", 0.6667, 0.8333, 0.5219], ["N", 0.5, 0.0, 0.5219], ["N", 0.6667, 0.3333, 0.5219], ["N", 0.8333, 0.6667, 0.5219], ["N", 0.8333, 0.1667, 0.5219], ["Ga", 0.0, 0.5, 0.4807], ["Ga", 0.1667, 0.8333, 0.4807], ["Ga", 0.0, 0.0, 0.4807], ["Ga", 0.1667, 0.3333, 0.4807], ["Ga", 0.3333, 0.6667, 0.4807], ["Ga", 0.3333, 0.1667, 0.4807], ["Ga", 0.5, 0.5, 0.4807], ["Ga", 0.6667, 0.8333, 0.4807], ["Ga", 0.5, 0.0, 0.4807], ["Ga", 0.6667, 0.3333, 0.4807], ["Ga", 0.8333, 0.6667, 0.4807], ["Ga", 0.8333, 0.1667, 0.4807], ["N", 0.1667, 0.6667, 0.4673], ["N", 0.3333, 1.0, 0.4673], ["N", 0.1667, 0.1667, 0.4673], ["N", 0.3333, 0.5, 0.4673], ["N", 0.5, 0.8333, 0.4673], ["N", 0.5, 0.3333, 0.4673], ["N", 0.6667, 0.6667, 0.4673], ["N", 0.8333, 1.0, 0.4673], ["N", 0.6667, 0.1667, 0.4673], ["N", 0.8333, 0.5, 0.4673], ["N", 0.0, 0.8333, 0.4673], ["N", 1.0, 0.3333, 0.4673], ["Ga", 0.1667, 0.6667, 0.4261], ["Ga", 0.3333, 1.0, 0.4261], ["Ga", 0.1667, 0.1667, 0.4261], ["Ga", 0.3333, 0.5, 0.4261], ["Ga", 0.5, 0.8333, 0.4261], ["Ga", 0.5, 0.3333, 0.4261], ["Ga", 0.6667, 0.6667, 0.4261], ["Ga", 0.8333, 1.0, 0.4261], ["Ga", 0.6667, 0.1667, 0.4261], ["Ga", 0.8333, 0.5, 0.4261], ["Ga", 0.0, 0.8333, 0.4261], ["Ga", 1.0, 0.3333, 0.4261], ["N", 0.0, 0.5, 0.4127], ["N", 0.1667, 0.8333, 0.4127], ["N", 0.0, 0.0, 0.4127], ["N", 0.1667, 0.3333, 0.4127], ["N", 0.3333, 0.6667, 0.4127], ["N", 0.3333, 0.1667, 0.4127], ["N", 0.5, 0.5, 0.4127], ["N", 0.6667, 0.8333, 0.4127], ["N", 0.5, 0.0, 0.4127], ["N", 0.6667, 0.3333, 0.4127], ["N", 0.8333, 0.6667, 0.4127], ["N", 0.8333, 0.1667, 0.4127], ["Ga", 0.0, 0.5, 0.3715], ["Ga", 0.1667, 0.8333, 0.3715], ["Ga", 0.0, 0.0, 0.3715], ["Ga", 0.1667, 0.3333, 0.3715], ["Ga", 0.3333, 0.6667, 0.3715], ["Ga", 0.3333, 0.1667, 0.3715], ["Ga", 0.5, 0.5, 0.3715], ["Ga", 0.6667, 0.8333, 0.3715], ["Ga", 0.5, 0.0, 0.3715], ["Ga", 0.6667, 0.3333, 0.3715], ["Ga", 0.8333, 0.6667, 0.3715], ["Ga", 0.8333, 0.1667, 0.3715], ["N", 0.1667, 0.6667, 0.3581], ["N", 0.3333, 1.0, 0.3581], ["N", 0.1667, 0.1667, 0.3581], ["N", 0.3333, 0.5, 0.3581], ["N", 0.5, 0.8333, 0.3581], ["N", 0.5, 0.3333, 0.3581], ["N", 0.6667, 0.6667, 0.3581], ["N", 0.8333, 1.0, 0.3581], ["N", 0.6667, 0.1667, 0.3581], ["N", 0.8333, 0.5, 0.3581], ["N", 0.0, 0.8333, 0.3581], ["N", 1.0, 0.3333, 0.3581], ["H", 0.3333, 1.0, 0.3366], ["H", 0.1667, 0.1667, 0.3366], ["H", 0.3333, 0.5, 0.3366], ["H", 0.5, 0.8333, 0.3366], ["H", 0.6667, 0.6667, 0.3366], ["H", 0.6667, 0.1667, 0.3366], ["H", 0.8333, 0.5, 0.3366], ["H", 0.0, 0.8333, 0.3366], ["H", 1.0, 0.3333, 0.3366], ["Ga", 0.0113, 0.5065, 0.9945], ["Ga", 0.1632, 0.8335, 0.9975], ["Ga", 0.0004, 0.9955, 0.0009], ["Ga", 0.169, 0.3289, 0.0011], ["Ga", 0.3325, 0.668, 1.0], ["Ga", 0.3348, 0.1673, 0.9988], ["Ga", 0.5014, 0.501, 0.0009], ["Ga", 0.6699, 0.836, 0.0031], ["Ga", 0.4993, 0.0017, 0.9992], ["Ga", 0.6708, 0.3354, 0.0002], ["Ga", 0.8313, 0.6634, 0.0014], ["Ga", 0.8357, 0.168, 0.0019], ["N", 0.1684, 0.6705, 0.0125], ["N", 0.3316, 0.9991, 0.0126], ["N", 0.1677, 0.1617, 0.0142], ["N", 0.3338, 0.5004, 0.0133], ["N", 0.5004, 0.8357, 0.0135], ["N", 0.5017, 0.3341, 0.0132], ["N", 0.6663, 0.6667, 0.0147], ["N", 0.8365, 0.0026, 0.0146], ["N", 0.6674, 0.1665, 0.0134], ["N", 0.8409, 0.4997, 0.0127], ["N", 0.9987, 0.8289, 0.0142], ["N", 0.0033, 0.3367, 0.0125], ["Ga", 0.1657, 0.6669, 0.0536], ["Ga", 0.3324, 0.9993, 0.0537], ["Ga", 0.167, 0.1656, 0.0547], ["Ga", 0.3335, 0.5006, 0.0545], ["Ga", 0.4993, 0.8338, 0.0545], ["Ga", 0.5, 0.3329, 0.0543], ["Ga", 0.6668, 0.6663, 0.0553], ["Ga", 0.8345, 0.0008, 0.0553], ["Ga", 0.6661, 0.1662, 0.0545], ["Ga", 0.8358, 0.4999, 0.0538], ["Ga", 0.0007, 0.8326, 0.0547], ["Ga", 0.0009, 0.3354, 0.0539], ["N", 0.0, 0.5, 0.0681], ["N", 0.1667, 0.8333, 0.0681], ["N", 0.0, 0.0, 0.0681], ["N", 0.1667, 0.3333, 0.0681], ["N", 0.3333, 0.6667, 0.0681], ["N", 0.3333, 0.1667, 0.0681], ["N", 0.5, 0.5, 0.0681], ["N", 0.6667, 0.8333, 0.0681], ["N", 0.5, 0.0, 0.0681], ["N", 0.6667, 0.3333, 0.0681], ["N", 0.8333, 0.6667, 0.0681], ["N", 0.8333, 0.1667, 0.0681], ["Ga", 0.0, 0.5, 0.1092], ["Ga", 0.1667, 0.8333, 0.1092], ["Ga", 0.0, 0.0, 0.1092], ["Ga", 0.1667, 0.3333, 0.1092], ["Ga", 0.3333, 0.6667, 0.1092], ["Ga", 0.3333, 0.1667, 0.1092], ["Ga", 0.5, 0.5, 0.1092], ["Ga", 0.6667, 0.8333, 0.1092], ["Ga", 0.5, 0.0, 0.1092], ["Ga", 0.6667, 0.3333, 0.1092], ["Ga", 0.8333, 0.6667, 0.1092], ["Ga", 0.8333, 0.1667, 0.1092], ["N", 0.1667, 0.6667, 0.1227], ["N", 0.3333, 1.0, 0.1227], ["N", 0.1667, 0.1667, 0.1227], ["N", 0.3333, 0.5, 0.1227], ["N", 0.5, 0.8333, 0.1227], ["N", 0.5, 0.3333, 0.1227], ["N", 0.6667, 0.6667, 0.1227], ["N", 0.8333, 1.0, 0.1227], ["N", 0.6667, 0.1667, 0.1227], ["N", 0.8333, 0.5, 0.1227], ["N", 0.0, 0.8333, 0.1227], ["N", 1.0, 0.3333, 0.1227], ["Ga", 0.1667, 0.6667, 0.1638], ["Ga", 0.3333, 1.0, 0.1638], ["Ga", 0.1667, 0.1667, 0.1638], ["Ga", 0.3333, 0.5, 0.1638], ["Ga", 0.5, 0.8333, 0.1638], ["Ga", 0.5, 0.3333, 0.1638], ["Ga", 0.6667, 0.6667, 0.1638], ["Ga", 0.8333, 1.0, 0.1638], ["Ga", 0.6667, 0.1667, 0.1638], ["Ga", 0.8333, 0.5, 0.1638], ["Ga", 0.0, 0.8333, 0.1638], ["Ga", 1.0, 0.3333, 0.1638], ["N", 0.0, 0.5, 0.1773], ["N", 0.1667, 0.8333, 0.1773], ["N", 0.0, 0.0, 0.1773], ["N", 0.1667, 0.3333, 0.1773], ["N", 0.3333, 0.6667, 0.1773], ["N", 0.3333, 0.1667, 0.1773], ["N", 0.5, 0.5, 0.1773], ["N", 0.6667, 0.8333, 0.1773], ["N", 0.5, 0.0, 0.1773], ["N", 0.6667, 0.3333, 0.1773], ["N", 0.8333, 0.6667, 0.1773], ["N", 0.8333, 0.1667, 0.1773], ["Ga", 0.0, 0.5, 0.2184], ["Ga", 0.1667, 0.8333, 0.2184], ["Ga", 0.0, 0.0, 0.2184], ["Ga", 0.1667, 0.3333, 0.2184], ["Ga", 0.3333, 0.6667, 0.2184], ["Ga", 0.3333, 0.1667, 0.2184], ["Ga", 0.5, 0.5, 0.2184], ["Ga", 0.6667, 0.8333, 0.2184], ["Ga", 0.5, 0.0, 0.2184], ["Ga", 0.6667, 0.3333, 0.2184], ["Ga", 0.8333, 0.6667, 0.2184], ["Ga", 0.8333, 0.1667, 0.2184], ["N", 0.1667, 0.6667, 0.2319], ["N", 0.3333, 1.0, 0.2319], ["N", 0.1667, 0.1667, 0.2319], ["N", 0.3333, 0.5, 0.2319], ["N", 0.5, 0.8333, 0.2319], ["N", 0.5, 0.3333, 0.2319], ["N", 0.6667, 0.6667, 0.2319], ["N", 0.8333, 1.0, 0.2319], ["N", 0.6667, 0.1667, 0.2319], ["N", 0.8333, 0.5, 0.2319], ["N", 0.0, 0.8333, 0.2319], ["N", 1.0, 0.3333, 0.2319], ["H", 0.3333, 1.0, 0.2533], ["H", 0.1667, 0.1667, 0.2533], ["H", 0.3333, 0.5, 0.2533], ["H", 0.5, 0.8333, 0.2533], ["H", 0.6667, 0.6667, 0.2533], ["H", 0.6667, 0.1667, 0.2533], ["H", 0.8333, 0.5, 0.2533], ["H", 0.0, 0.8333, 0.2533], ["H", 1.0, 0.3333, 0.2533], ["O", 0.89, 0.878, 0.9127], ["O", 0.7613, 0.1373, 0.8043], ["N", 0.4263, 0.6934, 0.9048], ["O", 0.3957, 0.9759, 0.7957], ["O", 0.0139, 0.149, 0.7306], ["O", 0.8668, 0.7584, 0.6912], ["Hf", 0.0174, 0.3367, 0.7163], ["O", 0.1513, 0.3607, 0.6813], ["N", 0.3028, 0.3652, 0.7971], ["O", 0.6717, 0.8445, 0.9639], ["Sn", 0.2662, 0.5066, 0.8155], ["N", 0.2574, 0.1043, 0.9043], ["N", 0.6719, 0.3271, 0.6309], ["O", 0.1036, 0.0837, 0.6811], ["O", 0.0085, 0.1972, 0.7846], ["O", 0.6425, 0.661, 0.9143], ["N", 0.2206, 0.0986, 0.7801], ["Sn", 0.216, 0.6343, 0.9241], ["O", 0.6761, 0.3396, 0.9614], ["Hf", 0.676, 0.4486, 0.8275], ["N", 0.4138, 0.7016, 0.8031], ["N", 0.2921, 0.84, 0.9054], ["O", 0.8673, 0.1885, 0.6286], ["O", 0.8563, 0.5068, 0.6768], ["Sn", 0.655, 0.4924, 0.9338], ["O", 0.0427, 0.8458, 0.8839], ["N", 0.765, 0.886, 0.7879], ["Sn", 0.3169, 0.9989, 0.9352], ["O", 0.0569, 0.5366, 0.7207], ["Sn", 0.5658, 0.7668, 0.7142], ["O", 0.1766, 0.3244, 0.6298], ["Hf", 0.0454, 0.0478, 0.8818], ["O", 0.4283, 0.0361, 0.8589], ["N", 0.5795, 0.9012, 0.8508], ["Sn", 0.8526, 0.4438, 0.8893], ["Sn", 0.8431, 0.7347, 0.7714], ["O", 0.9929, 0.8734, 0.7434], ["N", 0.1231, 0.5408, 0.7888], ["O", 0.0305, 0.1962, 0.8618], ["O", 0.8338, 0.1606, 0.9616], ["Sn", 0.9447, 0.3358, 0.7941], ["O", 0.4832, 0.9635, 0.6294], ["O", 0.8434, 0.6911, 0.6308], ["N", 0.8117, 0.5575, 0.7477], ["O", 0.8069, 0.646, 0.9628], ["O", 0.4264, 0.6986, 0.7461], ["Sn", 0.9999, 0.6615, 0.6488], ["N", 0.3445, 0.1627, 0.6269], ["Sn", 0.2253, 0.9081, 0.8678], ["Sn", 0.1865, 0.9128, 0.7714], ["Hf", 0.9457, 0.9597, 0.7083], ["N", 0.6585, 0.5844, 0.7941], ["O", 0.1483, 0.8409, 0.63], ["Hf", 0.8267, 0.0709, 0.7596], ["O", 0.9618, 0.9502, 0.9637], ["N", 0.2001, 0.4171, 0.9142], ["Sn", 0.2991, 0.8758, 0.7027], ["N", 0.8472, 0.6072, 0.9092], ["Sn", 0.9672, 0.7794, 0.9377], ["O", 0.3385, 0.1736, 0.9595], ["Sn", 0.0322, 0.6177, 0.8206], ["Sn", 0.3116, 0.2031, 0.8167], ["Sn", 0.5989, 0.4424, 0.7594], ["Sn", 0.6729, 0.1801, 0.9364], ["Sn", 0.4984, 0.8209, 0.6509], ["O", 0.4113, 0.3489, 0.743], ["N", 0.2111, 0.7641, 0.8394], ["Hf", 0.4927, 0.2331, 0.8821], ["O", 0.6592, 0.3354, 0.9107], ["Sn", 0.0216, 0.3232, 0.939], ["O", 0.8789, 0.2803, 0.7507], ["Sn", 0.2186, 0.6201, 0.7512], ["Sn", 0.4106, 0.8549, 0.8259], ["Sn", 0.9278, 0.6209, 0.7125], ["Sn", 0.7632, 0.9564, 0.8296], ["Sn", 0.8283, 0.7252, 0.8753], ["O", 0.4858, 0.4794, 0.6275], ["N", 0.1534, 0.8362, 0.9573], ["O", 0.5095, 0.5151, 0.9615], ["N", 0.007, 0.5026, 0.6304], ["Sn", 0.4725, 0.5513, 0.8825], ["O", 0.4701, 0.3105, 0.8439], ["O", 0.4103, 0.364, 0.6765], ["O", 0.7622, 0.9322, 0.7258], ["N", 0.8716, 0.9113, 0.8569], ["Sn", 0.5053, 0.9064, 0.8914], ["O", 0.3234, 0.0374, 0.6824], ["Hf", 0.219, 0.2694, 0.7597], ["O", 0.0048, 0.1421, 0.9191], ["O", 0.047, 0.4243, 0.8347], ["Sn", 0.8389, 0.3403, 0.6504], ["O", 0.8782, 0.6031, 0.8477], ["O", 0.3471, 0.6428, 0.6316], ["O", 0.0185, 0.7639, 0.7937], ["O", 0.8475, 0.4467, 0.8061], ["O", 0.1588, 0.2883, 0.9635], ["O", 0.1929, 0.0651, 0.8476], ["O", 0.8567, 0.2877, 0.9126], ["O", 0.1923, 0.4254, 0.7417], ["Sn", 0.5867, 0.1326, 0.7837], ["O", 0.6266, 0.0334, 0.7551], ["Sn", 0.1233, 0.3933, 0.873], ["O", 0.3539, 0.6813, 0.961], ["Sn", 0.8345, 0.9869, 0.9386], ["N", 0.4625, 0.3882, 0.907], ["O", 0.4979, 0.0312, 0.9606], ["O", 0.6664, 0.8355, 0.627], ["O", 0.063, 0.5315, 0.8879], ["N", 0.5536, 0.6806, 0.6744], ["Sn", 0.2752, 0.274, 0.9294], ["Hf", 0.0078, 0.175, 0.656], ["Hf", 0.3305, 0.4663, 0.657], ["O", 0.6405, 0.6739, 0.7432], ["O", 0.6381, 0.5824, 0.858], ["O", 0.0277, 0.0277, 0.629], ["N", 0.3136, 0.4903, 0.8554], ["O", 0.6998, 0.3343, 0.8603], ["N", 0.0505, 0.5086, 0.9551], ["N", 0.2212, 0.8055, 0.7418], ["Sn", 0.5025, 0.3193, 0.6468], ["O", 0.5099, 0.0887, 0.9089], ["N", 0.5636, 0.2962, 0.7919], ["Sn", 0.5651, 0.7059, 0.7804], ["O", 0.6765, 0.9972, 0.9184], ["Sn", 0.1968, 0.0248, 0.6512], ["N", 0.4561, 0.8467, 0.6921], ["Sn", 0.7528, 0.77, 0.6573], ["Sn", 0.5201, 0.6888, 0.942], ["O", 0.0982, 0.7504, 0.6859], ["O", 0.8426, 0.9712, 0.672], ["O", 0.8857, 0.2485, 0.6819]]}, "structure_after_r2scan": {"lattice_angstrom": [[9.567, 5.524, 0.0], [-9.567, 5.524, 0.0], [0.0, 0.0, 47.558]], "sites_fractional": [["Ga", 0.0028, 0.4981, 0.5912], ["Ga", 0.1684, 0.8345, 0.5904], ["Ga", 0.0047, 0.0022, 0.5906], ["Ga", 0.1686, 0.3297, 0.5906], ["Ga", 0.3339, 0.6613, 0.5916], ["Ga", 0.3346, 0.164, 0.5893], ["Ga", 0.4988, 0.4963, 0.5889], ["Ga", 0.6675, 0.8329, 0.5879], ["Ga", 0.499, 0.9947, 0.5913], ["Ga", 0.6684, 0.3293, 0.5907], ["Ga", 0.8327, 0.666, 0.5896], ["Ga", 0.8368, 0.1655, 0.5899], ["N", 0.1696, 0.6674, 0.578], ["N", 0.3341, 0.996, 0.5763], ["N", 0.1686, 0.166, 0.5758], ["N", 0.3322, 0.497, 0.5766], ["N", 0.498, 0.8277, 0.5764], ["N", 0.5035, 0.3314, 0.5762], ["N", 0.667, 0.6642, 0.5765], ["N", 0.8371, 0.9997, 0.5766], ["N", 0.6677, 0.1619, 0.5772], ["N", 0.8348, 0.4998, 0.5771], ["N", 0.0006, 0.833, 0.5771], ["N", 0.0035, 0.3331, 0.5767], ["Ga", 0.1674, 0.6669, 0.5362], ["Ga", 0.3336, 0.9993, 0.5355], ["Ga", 0.167, 0.167, 0.5353], ["Ga", 0.3326, 0.4997, 0.5356], ["Ga", 0.4988, 0.8325, 0.5356], ["Ga", 0.5007, 0.3328, 0.5354], ["Ga", 0.6668, 0.6661, 0.5352], ["Ga", 0.8346, 0.0007, 0.5354], ["Ga", 0.6665, 0.1657, 0.5359], ["Ga", 0.8334, 0.4997, 0.5358], ["Ga", 0.0003, 0.8337, 0.5357], ["Ga", 0.0009, 0.3337, 0.5357], ["N", 0.0, 0.5, 0.5219], ["N", 0.1667, 0.8333, 0.5219], ["N", 0.0, 0.0, 0.5219], ["N", 0.1667, 0.3333, 0.5219], ["N", 0.3333, 0.6667, 0.5219], ["N", 0.3333, 0.1667, 0.5219], ["N", 0.5, 0.5, 0.5219], ["N", 0.6667, 0.8333, 0.5219], ["N", 0.5, 0.0, 0.5219], ["N", 0.6667, 0.3333, 0.5219], ["N", 0.8333, 0.6667, 0.5219], ["N", 0.8333, 0.1667, 0.5219], ["Ga", 0.0, 0.5, 0.4807], ["Ga", 0.1667, 0.8333, 0.4807], ["Ga", 0.0, 0.0, 0.4807], ["Ga", 0.1667, 0.3333, 0.4807], ["Ga", 0.3333, 0.6667, 0.4807], ["Ga", 0.3333, 0.1667, 0.4807], ["Ga", 0.5, 0.5, 0.4807], ["Ga", 0.6667, 0.8333, 0.4807], ["Ga", 0.5, 0.0, 0.4807], ["Ga", 0.6667, 0.3333, 0.4807], ["Ga", 0.8333, 0.6667, 0.4807], ["Ga", 0.8333, 0.1667, 0.4807], ["N", 0.1667, 0.6667, 0.4673], ["N", 0.3333, 1.0, 0.4673], ["N", 0.1667, 0.1667, 0.4673], ["N", 0.3333, 0.5, 0.4673], ["N", 0.5, 0.8333, 0.4673], ["N", 0.5, 0.3333, 0.4673], ["N", 0.6667, 0.6667, 0.4673], ["N", 0.8333, 1.0, 0.4673], ["N", 0.6667, 0.1667, 0.4673], ["N", 0.8333, 0.5, 0.4673], ["N", 0.0, 0.8333, 0.4673], ["N", 1.0, 0.3333, 0.4673], ["Ga", 0.1667, 0.6667, 0.4261], ["Ga", 0.3333, 1.0, 0.4261], ["Ga", 0.1667, 0.1667, 0.4261], ["Ga", 0.3333, 0.5, 0.4261], ["Ga", 0.5, 0.8333, 0.4261], ["Ga", 0.5, 0.3333, 0.4261], ["Ga", 0.6667, 0.6667, 0.4261], ["Ga", 0.8333, 1.0, 0.4261], ["Ga", 0.6667, 0.1667, 0.4261], ["Ga", 0.8333, 0.5, 0.4261], ["Ga", 0.0, 0.8333, 0.4261], ["Ga", 1.0, 0.3333, 0.4261], ["N", 0.0, 0.5, 0.4127], ["N", 0.1667, 0.8333, 0.4127], ["N", 0.0, 0.0, 0.4127], ["N", 0.1667, 0.3333, 0.4127], ["N", 0.3333, 0.6667, 0.4127], ["N", 0.3333, 0.1667, 0.4127], ["N", 0.5, 0.5, 0.4127], ["N", 0.6667, 0.8333, 0.4127], ["N", 0.5, 0.0, 0.4127], ["N", 0.6667, 0.3333, 0.4127], ["N", 0.8333, 0.6667, 0.4127], ["N", 0.8333, 0.1667, 0.4127], ["Ga", 0.0, 0.5, 0.3715], ["Ga", 0.1667, 0.8333, 0.3715], ["Ga", 0.0, 0.0, 0.3715], ["Ga", 0.1667, 0.3333, 0.3715], ["Ga", 0.3333, 0.6667, 0.3715], ["Ga", 0.3333, 0.1667, 0.3715], ["Ga", 0.5, 0.5, 0.3715], ["Ga", 0.6667, 0.8333, 0.3715], ["Ga", 0.5, 0.0, 0.3715], ["Ga", 0.6667, 0.3333, 0.3715], ["Ga", 0.8333, 0.6667, 0.3715], ["Ga", 0.8333, 0.1667, 0.3715], ["N", 0.1667, 0.6667, 0.3581], ["N", 0.3333, 1.0, 0.3581], ["N", 0.1667, 0.1667, 0.3581], ["N", 0.3333, 0.5, 0.3581], ["N", 0.5, 0.8333, 0.3581], ["N", 0.5, 0.3333, 0.3581], ["N", 0.6667, 0.6667, 0.3581], ["N", 0.8333, 1.0, 0.3581], ["N", 0.6667, 0.1667, 0.3581], ["N", 0.8333, 0.5, 0.3581], ["N", 0.0, 0.8333, 0.3581], ["N", 1.0, 0.3333, 0.3581], ["H", 0.3333, 1.0, 0.3366], ["H", 0.1667, 0.1667, 0.3366], ["H", 0.3333, 0.5, 0.3366], ["H", 0.5, 0.8333, 0.3366], ["H", 0.6667, 0.6667, 0.3366], ["H", 0.6667, 0.1667, 0.3366], ["H", 0.8333, 0.5, 0.3366], ["H", 0.0, 0.8333, 0.3366], ["H", 1.0, 0.3333, 0.3366], ["Ga", 0.0083, 0.5079, 0.9949], ["Ga", 0.1606, 0.8352, 0.9977], ["Ga", 0.9974, 0.9981, 0.0004], ["Ga", 0.1653, 0.3301, 0.0006], ["Ga", 0.3303, 0.67, 0.0002], ["Ga", 0.3331, 0.1701, 0.9986], ["Ga", 0.4989, 0.5034, 0.0005], ["Ga", 0.6676, 0.8379, 0.0025], ["Ga", 0.4964, 0.0034, 0.9993], ["Ga", 0.6686, 0.3375, 0.0001], ["Ga", 0.8281, 0.6646, 0.0015], ["Ga", 0.8327, 0.1696, 0.0016], ["N", 0.166, 0.672, 0.0126], ["N", 0.3289, 0.0013, 0.0125], ["N", 0.1656, 0.164, 0.0137], ["N", 0.3308, 0.5013, 0.0129], ["N", 0.4987, 0.8374, 0.0134], ["N", 0.4998, 0.3368, 0.0129], ["N", 0.6635, 0.6687, 0.0144], ["N", 0.8338, 0.0043, 0.0142], ["N", 0.6651, 0.1684, 0.0133], ["N", 0.8385, 0.5017, 0.0127], ["N", 0.9958, 0.8314, 0.0138], ["N", 0.0006, 0.3376, 0.0124], ["Ga", 0.1655, 0.6672, 0.0537], ["Ga", 0.332, 0.9997, 0.0538], ["Ga", 0.1669, 0.166, 0.0545], ["Ga", 0.333, 0.5003, 0.0544], ["Ga", 0.4992, 0.8341, 0.0545], ["Ga", 0.4997, 0.3334, 0.0542], ["Ga", 0.6664, 0.6666, 0.0552], ["Ga", 0.8341, 0.0009, 0.0551], ["Ga", 0.666, 0.1667, 0.0545], ["Ga", 0.8353, 0.5001, 0.0538], ["Ga", 0.0002, 0.833, 0.0545], ["Ga", 0.0004, 0.3352, 0.0539], ["N", 0.0, 0.5, 0.0681], ["N", 0.1667, 0.8333, 0.0681], ["N", 0.0, 0.0, 0.0681], ["N", 0.1667, 0.3333, 0.0681], ["N", 0.3333, 0.6667, 0.0681], ["N", 0.3333, 0.1667, 0.0681], ["N", 0.5, 0.5, 0.0681], ["N", 0.6667, 0.8333, 0.0681], ["N", 0.5, 0.0, 0.0681], ["N", 0.6667, 0.3333, 0.0681], ["N", 0.8333, 0.6667, 0.0681], ["N", 0.8333, 0.1667, 0.0681], ["Ga", 0.0, 0.5, 0.1092], ["Ga", 0.1667, 0.8333, 0.1092], ["Ga", 0.0, 0.0, 0.1092], ["Ga", 0.1667, 0.3333, 0.1092], ["Ga", 0.3333, 0.6667, 0.1092], ["Ga", 0.3333, 0.1667, 0.1092], ["Ga", 0.5, 0.5, 0.1092], ["Ga", 0.6667, 0.8333, 0.1092], ["Ga", 0.5, 0.0, 0.1092], ["Ga", 0.6667, 0.3333, 0.1092], ["Ga", 0.8333, 0.6667, 0.1092], ["Ga", 0.8333, 0.1667, 0.1092], ["N", 0.1667, 0.6667, 0.1227], ["N", 0.3333, 1.0, 0.1227], ["N", 0.1667, 0.1667, 0.1227], ["N", 0.3333, 0.5, 0.1227], ["N", 0.5, 0.8333, 0.1227], ["N", 0.5, 0.3333, 0.1227], ["N", 0.6667, 0.6667, 0.1227], ["N", 0.8333, 1.0, 0.1227], ["N", 0.6667, 0.1667, 0.1227], ["N", 0.8333, 0.5, 0.1227], ["N", 0.0, 0.8333, 0.1227], ["N", 1.0, 0.3333, 0.1227], ["Ga", 0.1667, 0.6667, 0.1638], ["Ga", 0.3333, 1.0, 0.1638], ["Ga", 0.1667, 0.1667, 0.1638], ["Ga", 0.3333, 0.5, 0.1638], ["Ga", 0.5, 0.8333, 0.1638], ["Ga", 0.5, 0.3333, 0.1638], ["Ga", 0.6667, 0.6667, 0.1638], ["Ga", 0.8333, 1.0, 0.1638], ["Ga", 0.6667, 0.1667, 0.1638], ["Ga", 0.8333, 0.5, 0.1638], ["Ga", 0.0, 0.8333, 0.1638], ["Ga", 1.0, 0.3333, 0.1638], ["N", 0.0, 0.5, 0.1773], ["N", 0.1667, 0.8333, 0.1773], ["N", 0.0, 0.0, 0.1773], ["N", 0.1667, 0.3333, 0.1773], ["N", 0.3333, 0.6667, 0.1773], ["N", 0.3333, 0.1667, 0.1773], ["N", 0.5, 0.5, 0.1773], ["N", 0.6667, 0.8333, 0.1773], ["N", 0.5, 0.0, 0.1773], ["N", 0.6667, 0.3333, 0.1773], ["N", 0.8333, 0.6667, 0.1773], ["N", 0.8333, 0.1667, 0.1773], ["Ga", 0.0, 0.5, 0.2184], ["Ga", 0.1667, 0.8333, 0.2184], ["Ga", 0.0, 0.0, 0.2184], ["Ga", 0.1667, 0.3333, 0.2184], ["Ga", 0.3333, 0.6667, 0.2184], ["Ga", 0.3333, 0.1667, 0.2184], ["Ga", 0.5, 0.5, 0.2184], ["Ga", 0.6667, 0.8333, 0.2184], ["Ga", 0.5, 0.0, 0.2184], ["Ga", 0.6667, 0.3333, 0.2184], ["Ga", 0.8333, 0.6667, 0.2184], ["Ga", 0.8333, 0.1667, 0.2184], ["N", 0.1667, 0.6667, 0.2319], ["N", 0.3333, 1.0, 0.2319], ["N", 0.1667, 0.1667, 0.2319], ["N", 0.3333, 0.5, 0.2319], ["N", 0.5, 0.8333, 0.2319], ["N", 0.5, 0.3333, 0.2319], ["N", 0.6667, 0.6667, 0.2319], ["N", 0.8333, 1.0, 0.2319], ["N", 0.6667, 0.1667, 0.2319], ["N", 0.8333, 0.5, 0.2319], ["N", 0.0, 0.8333, 0.2319], ["N", 1.0, 0.3333, 0.2319], ["H", 0.3333, 1.0, 0.2533], ["H", 0.1667, 0.1667, 0.2533], ["H", 0.3333, 0.5, 0.2533], ["H", 0.5, 0.8333, 0.2533], ["H", 0.6667, 0.6667, 0.2533], ["H", 0.6667, 0.1667, 0.2533], ["H", 0.8333, 0.5, 0.2533], ["H", 0.0, 0.8333, 0.2533], ["H", 1.0, 0.3333, 0.2533], ["O", 0.8868, 0.8834, 0.9127], ["O", 0.737, 0.12, 0.8078], ["N", 0.4159, 0.7005, 0.9048], ["O", 0.375, 0.9454, 0.7998], ["O", 0.0106, 0.1379, 0.7323], ["O", 0.8669, 0.7524, 0.6897], ["Hf", 0.0112, 0.3306, 0.7184], ["O", 0.1515, 0.3605, 0.6827], ["N", 0.2944, 0.3404, 0.7964], ["O", 0.6676, 0.8495, 0.963], ["Sn", 0.2504, 0.4733, 0.8137], ["N", 0.2467, 0.1114, 0.9047], ["N", 0.6685, 0.3201, 0.6309], ["O", 0.0982, 0.0814, 0.6818], ["O", 0.9823, 0.1785, 0.7876], ["O", 0.6364, 0.6704, 0.9128], ["N", 0.2056, 0.0767, 0.7788], ["Sn", 0.2049, 0.6424, 0.9256], ["O", 0.6723, 0.344, 0.9614], ["Hf", 0.6569, 0.4447, 0.8291], ["N", 0.3741, 0.6683, 0.7948], ["N", 0.2801, 0.8432, 0.9055], ["O", 0.8659, 0.1854, 0.6289], ["O", 0.8448, 0.4957, 0.677], ["Sn", 0.6486, 0.5013, 0.9333], ["O", 0.0339, 0.8519, 0.8818], ["N", 0.7427, 0.8678, 0.7878], ["Sn", 0.3085, 0.0051, 0.9352], ["O", 0.0455, 0.525, 0.7243], ["Sn", 0.565, 0.7658, 0.7127], ["O", 0.1746, 0.3235, 0.6303], ["Hf", 0.0478, 0.0582, 0.8804], ["O", 0.422, 0.0347, 0.8616], ["N", 0.5525, 0.8707, 0.8497], ["Sn", 0.8417, 0.4493, 0.8884], ["Sn", 0.8194, 0.7088, 0.7695], ["O", 0.9792, 0.8444, 0.7417], ["N", 0.0984, 0.5114, 0.7926], ["O", 0.0932, 0.231, 0.8605], ["O", 0.8274, 0.1643, 0.9609], ["Sn", 0.9159, 0.3159, 0.797], ["O", 0.482, 0.9617, 0.629], ["O", 0.8386, 0.6852, 0.6306], ["N", 0.7886, 0.5312, 0.7468], ["O", 0.8005, 0.651, 0.9628], ["O", 0.4156, 0.6725, 0.7416], ["Sn", 0.9925, 0.6557, 0.6497], ["N", 0.3421, 0.1586, 0.628], ["Sn", 0.2148, 0.8987, 0.8666], ["Sn", 0.1579, 0.8868, 0.7706], ["Hf", 0.9392, 0.9525, 0.708], ["N", 0.6327, 0.5632, 0.7923], ["O", 0.1427, 0.8359, 0.6311], ["Hf", 0.811, 0.058, 0.7604], ["O", 0.9587, 0.9596, 0.9628], ["N", 0.192, 0.4251, 0.9138], ["Sn", 0.2899, 0.856, 0.704], ["N", 0.8398, 0.6133, 0.9091], ["Sn", 0.9611, 0.7849, 0.9381], ["O", 0.3344, 0.1804, 0.9593], ["Sn", 0.0062, 0.5954, 0.8224], ["Sn", 0.3124, 0.1818, 0.8148], ["Sn", 0.5811, 0.4092, 0.7606], ["Sn", 0.6641, 0.1847, 0.9367], ["Sn", 0.4964, 0.8186, 0.6502], ["O", 0.3996, 0.3269, 0.742], ["N", 0.1864, 0.7482, 0.8388], ["Hf", 0.4786, 0.2352, 0.8827], ["O", 0.6459, 0.3424, 0.9106], ["Sn", 0.0118, 0.3283, 0.938], ["O", 0.8655, 0.2652, 0.7515], ["Sn", 0.2181, 0.6093, 0.7561], ["Sn", 0.3774, 0.7982, 0.8259], ["Sn", 0.915, 0.6044, 0.713], ["Sn", 0.7404, 0.9404, 0.8289], ["Sn", 0.8171, 0.7346, 0.8765], ["O", 0.4848, 0.4775, 0.6275], ["N", 0.148, 0.8374, 0.9571], ["O", 0.5045, 0.5221, 0.9607], ["N", 0.0028, 0.4996, 0.6308], ["Sn", 0.4609, 0.5617, 0.8814], ["O", 0.4532, 0.3119, 0.8447], ["O", 0.4092, 0.3615, 0.6767], ["O", 0.7586, 0.9337, 0.7251], ["N", 0.8601, 0.9226, 0.8576], ["Sn", 0.492, 0.9122, 0.8903], ["O", 0.3013, 0.0173, 0.6856], ["Hf", 0.2083, 0.2482, 0.7586], ["O", 0.9891, 0.1479, 0.9159], ["O", 0.9846, 0.4012, 0.8406], ["Sn", 0.8357, 0.335, 0.6507], ["O", 0.8582, 0.5963, 0.8486], ["O", 0.345, 0.6397, 0.6314], ["O", 0.9936, 0.7372, 0.7927], ["O", 0.8181, 0.4336, 0.8053], ["O", 0.1483, 0.2906, 0.9625], ["O", 0.1889, 0.0516, 0.8455], ["O", 0.8448, 0.2942, 0.9122], ["O", 0.1813, 0.4114, 0.7451], ["Sn", 0.5591, 0.0998, 0.788], ["O", 0.6106, 0.0192, 0.7572], ["Sn", 0.1184, 0.4129, 0.873], ["O", 0.3483, 0.686, 0.9612], ["Sn", 0.8279, 0.9932, 0.9374], ["N", 0.4516, 0.3982, 0.9055], ["O", 0.4924, 0.034, 0.961], ["O", 0.6651, 0.8334, 0.6266], ["O", 0.054, 0.5439, 0.8898], ["N", 0.5507, 0.6766, 0.6737], ["Sn", 0.2683, 0.283, 0.9289], ["Hf", 0.0088, 0.1766, 0.6564], ["Hf", 0.3288, 0.4651, 0.6577], ["O", 0.6457, 0.6776, 0.7413], ["O", 0.6272, 0.5912, 0.8568], ["O", 0.0258, 0.0254, 0.6296], ["N", 0.306, 0.5429, 0.8533], ["O", 0.6822, 0.3311, 0.8607], ["N", 0.0417, 0.5115, 0.9553], ["N", 0.2308, 0.7966, 0.7445], ["Sn", 0.5024, 0.3192, 0.6467], ["O", 0.4991, 0.0948, 0.9102], ["N", 0.5325, 0.2649, 0.7946], ["Sn", 0.5491, 0.6894, 0.7772], ["O", 0.667, 0.0012, 0.9169], ["Sn", 0.1937, 0.021, 0.6522], ["N", 0.4569, 0.8486, 0.6913], ["Sn", 0.749, 0.7653, 0.6567], ["Sn", 0.5135, 0.6966, 0.9411], ["O", 0.0915, 0.7282, 0.6874], ["O", 0.8384, 0.9645, 0.6722], ["O", 0.8862, 0.2466, 0.6825]]}, "definitions": "The barrier for holes is the channel's valence edge less the insulator's, and that for electrons is the insulator's conduction edge less the channel's. By our own rule, the glass's valence edge passes over one filled level for every 20 anions, which in oxides usually puts it 0.2 to 0.7 eV under the highest, and with nitrogen can put it further. Its conduction edge passes over up to as many empty levels that are spread over fewer than ten atoms.", "notes_on_the_results": {"known_limit": "Against 12 measured cases on GaN and SiC, ten of this method's conduction edges were within about 0.8 eV, as often high as low. MgO's was about 3 eV too low, and that of an oxide of Al and Ti 1.5 eV too high. So a change in the barrier for electrons between insulators was no better than predicting none. "}, "run_times": ["r²SCAN and HSE06 on the channel's crystal (4 atoms): 11 s on 16 vCPUs (Intel Xeon).", "melt, quench and vibrations of the glass with PET-MAD, 6 runs (110 atoms): 2,010 to 2,147 s each on 4 vCPUs (AMD EPYC).", "r²SCAN relaxation of the glass in the DFT code, 6 runs (110 atoms): 217 to 1,774 s each on 16 vCPUs (AMD EPYC, Intel Xeon).", "levels of the glass in the DFT code, once with HSE06 and twice with dielectric-dependent PBE0, 6 runs (110 atoms): 431 to 950 s each on 16 vCPUs (AMD EPYC, Intel Xeon).", "melt and quench of the insulator on the channel with PET-MAD, 10 runs (299 atoms): 1,138 to 5,496 s each on 16 vCPUs (AMD EPYC, Intel Xeon).", "r²SCAN relaxation of the stack in the DFT code, 10 runs (389 atoms): 470 to 986 s each on 16 vCPUs (AMD EPYC, Intel Xeon)."]}